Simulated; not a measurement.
{"formula": "Hf2TiFe3", "space_group": "P4/mmm", "property": "Bader charges", "method": {"name": "r²SCAN, with Bader's analysis of the density", "program": "our DFT code", "known_error": "In our tests on over 100 crystals, our DFT code's and VASP's mean charges of an element differed by 0.01 e in the median, and by about 0.3 e at most, in perchlorates, where our DFT code's match a calculation with all the electrons."}, "notes": ["Sites are numbered by element in the order of the structure's list, and are given only where an element's atoms differ by 0.05 e or more.", "A Bader charge is not an oxidation state: in a salt it's usually smaller, and in an alloy it also counts how the atoms share the space.", "Our own script averages the atoms' charges, and gives any maximum of the density on a bond between two like atoms of a non-metal or metalloid to those atoms.", "Electrons between the atoms, as in an electride, count as an atom's unless the density has a maximum there.", "The values leave out spin–orbit coupling.", "The remaining notes are on the crystal's structure and ground state.", "r²SCAN puts the magnetic metals Cr, Fe and Co too low in energy beside many of their compounds, so one that has been made can seem unstable, most of all where that element is among its competing phases."], "caution": "The crystal's structure or ground state is in some doubt; see the notes after the results.", "structure": {"cell": {"a": 3.081, "c": 9.179}, "sites": [["Hf", "2g", 0, 0, 0.3284], ["Ti", "1a", 0, 0, 0], ["Fe", "1d", 0.5, 0.5, 0.5], ["Fe", "2h", 0.5, 0.5, 0.1565]], "relaxed_in": "r²SCAN", "starting_structure": "a calculated one from the Alexandria database"}, "values": {"mean_charges_e": {"Hf": 1.29, "Ti": 1.29, "Fe": -1.29}, "charges_of_unlike_sites_e": {"Fe1": -1.33, "Fe2": -1.27}, "mean_basin_volumes_Å3": {"Hf": 13.4, "Ti": 10.1, "Fe": 16.7}}, "ground_state": {"method": "r²SCAN", "program": "our DFT code", "energy_above_hull_meV_per_atom": 74, "magnetic_order": "ferrimagnetic", "kind_of_order_is_decided_in_this_method": false}, "notes_on_the_results": {"notes": ["The remaining notes are on the crystal's structure and ground state.", "DFT often gives a metal weak moments that the real one lacks, so this one's may not be real."]}, "run_times": {"this_property": ["Our DFT code, r²SCAN single point with Bader charges (6 atoms, 968 k-points, spin-polarised): 1.8 min on 4 vCPUs (AMD EPYC)."]}}